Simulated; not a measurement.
{"material": "amorphous Si₆₇La₃₃ oxynitride with 55% N", "family": "silicate glasses and oxynitrides", "design": {"base": "Si", "second": "La", "second_percent": 33, "third": null, "third_percent": 0, "fourth": null, "fourth_percent": 0, "nitrogen": 55}, "nominal_atomic_percent": {"La": 13.53, "N": 32.45, "O": 26.55, "Si": 27.47}, "method": "One cell of this glass, which learned potentials quenched from the melt and DFT then relaxed. One cell's values scatter about the glass's. Springs kept the hot anions from pairing. So fast a quench leaves more disorder than a real glass has, and the composition may really crystallise or unmix. VASP then calculated the cells in r²SCAN+rVV10 at one k-point, without spin. A cell counts as relaxed if no force is over 0.15 eV/Å. A learned potential proposes how the ions follow a strain or a field, and directions in which it slides are pinned. That can leave one cell's modulus a fifth too high. The moduli are Voigt's averages, an upper bound. Neighbours are counted within 1.32 times the cation's usual distance to its three nearest anions, and their means are over the cations. The mean bond length averages each kind of bond's median. The formation energy is from the elements' crystals and molecules, whose runs had their own cutoff and k-meshes, with no correction. ε∞ and the Born charges are plain r²SCAN's. The spectrum is VASP's r²SCAN+U, with a U of 3 eV on La's 4f shell, in Dudarev's form. It is of independent electrons on a 2×2×2 mesh, with the empty bands raised by HSE06's shift from r²SCAN+U's levels. Tauc's line is fitted where α is 30,000 to 200,000 per cm, and no gap is given where it ends well below the cells' lowest transitions. The index is at 633 nm, from ε∞ in a finite field, with that spectrum's dispersion.", "check_against_measurements": {"summary": "Against measurements on dense films and bulk glasses of oxides and oxynitrides, this method's mean error, and its root-mean-square error in a change, were: density 1% low and 5% (45 cases); Young's modulus 18% low and 21% (29 cases); index 1% high and 3% (34 cases); dielectric constant κ 3% low and 37% (76 cases); Tauc gap 13% low and 23% (31 cases, and 1 with no value). Over amorphous materials of all sorts, they were 1% high and 2% for 50 bond lengths, and 1% high and 13% for 53 coordination numbers. No formation energy or thermal conductivity was compared. Those cases had no U on La, so the Tauc gap and the index with it haven't been compared with measurements.", "properties": {"density": {"bar": "met", "least_change_taken_as_resolved": "12%"}, "Young's modulus": {"bar": "missed, with an error in a change of 21% (23% among films), against a bar of 11% and 64% for predicting no change", "least_change_taken_as_resolved": "26%"}, "refractive index": {"bar": "missed, with an error in a change of 4.1% among films, against a bar of 3.5% and 19% for predicting no change", "least_change_taken_as_resolved": "7%"}, "dielectric constant κ": {"bar": "missed, with an error in a change of 37% (45% among films), against a bar of 15% and 90% for predicting no change", "least_change_taken_as_resolved": "45%"}, "Tauc gap": {"bar": "missed, with an error in a change of 23%, against a bar of 9% and 39% for predicting no change", "least_change_taken_as_resolved": "26%"}, "mean bond length": {"bar": "missed, with an error in a change of 2.7% among films, against a bar of 2% and 22% for predicting no change", "least_change_taken_as_resolved": "4%"}, "mean coordination number": {"bar": "missed, with an error in a change of 13% (15% among films), against a bar of 10% and 69% for predicting no change", "least_change_taken_as_resolved": "17%"}}}, "known_limit": "In the comparison with measurements, five of nine films with much La or Zr had a calculated κ of 1.6 to 1.8 times the measured one, though two of LaLuO₃ had a third too little. So a rise in κ that comes from adding either may not be real.", "atoms_in_the_cell": {"La": 14, "N": 32, "O": 27, "Si": 27}, "density_g_per_cm3": 4.382, "youngs_modulus_gpa": 118.551, "mean_coordination": 5.0, "mean_bond_length_angstrom": 2.102, "formation_energy_ev_per_atom": -2.226, "static_dielectric_constant": 13.076, "refractive_index": 2.01, "tauc_gap_ev": 4.112, "bulk_modulus_gpa": 104.223, "shear_modulus_gpa": 45.234, "electronic_dielectric_constant": 3.913, "hse06_gap_between_levels_at_gamma_ev": 3.933, "failures": [], "structure_from_the_learned_potential": {"cubic_cell_side_angstrom": 11.08, "positions_angstrom": {"La": [[1.222, 6.451, 2.31], [2.839, 6.641, 5.286], [7.006, 8.501, 6.786], [4.122, 3.914, 7.891], [4.566, 10.874, 8.981], [10.633, 8.73, 10.815], [7.29, 5.914, 9.43], [2.322, 0.591, 5.504], [9.575, 4.014, 1.926], [4.154, 7.997, 0.563], [5.611, 0.015, 3.908], [7.136, 1.342, 0.827], [9.882, 0.717, 4.053], [10.919, 6.423, 7.793]], "N": [[1.535, 10.52, 7.399], [2.977, 9.028, 9.485], [2.229, 0.582, 1.832], [2.356, 7.621, 7.377], [9.215, 6.463, 5.747], [8.732, 4.682, 7.761], [7.217, 4.346, 5.168], [10.491, 4.1, 10.604], [8.276, 8.558, 0.84], [0.58, 4.971, 5.952], [4.408, 4.528, 5.428], [3.446, 2.953, 1.138], [2.488, 2.977, 6.194], [0.525, 7.397, 4.629], [5.842, 2.342, 7.519], [7.03, 1.282, 5.206], [9.531, 9.17, 3.444], [0.025, 3.078, 7.991], [8.455, 10.699, 10.231], [0.021, 8.817, 8.49], [5.323, 4.602, 2.729], [6.708, 8.395, 2.732], [6.179, 6.429, 0.603], [0.986, 10.115, 3.829], [3.881, 6.276, 9.432], [2.199, 4.013, 9.767], [2.589, 4.552, 3.436], [1.083, 6.483, 10.285], [1.141, 1.908, 10.672], [8.389, 2.142, 8.831], [3.14, 5.675, 0.931], [3.742, 1.975, 3.866]], "O": [[4.872, 0.131, 6.383], [5.438, 9.006, 4.973], [10.753, 1.897, 2.014], [7.746, 10.909, 2.543], [7.169, 11.021, 7.689], [9.594, 6.614, 9.811], [5.891, 9.629, 10.795], [10.336, 6.312, 1.117], [0.321, 1.991, 5.36], [8.531, 2.589, 3.557], [4.021, 7.713, 3.14], [3.64, 1.815, 9.574], [10.398, 9.697, 5.865], [7.575, 8.347, 9.176], [5.03, 8.338, 7.899], [9.802, 0.112, 7.839], [6.194, 1.325, 9.953], [9.049, 2.605, 6.175], [7.292, 3.753, 0.954], [4.981, 0.791, 1.8], [6.108, 3.945, 9.493], [7.806, 5.887, 2.334], [1.83, 8.737, 1.505], [0.169, 10.652, 1.106], [10.576, 5.189, 3.516], [5.899, 6.55, 4.603], [6.845, 6.278, 7.112]], "Si": [[6.238, 0.998, 6.668], [8.044, 5.396, 6.367], [7.858, 2.772, 5.037], [2.761, 2.615, 10.65], [7.472, 9.331, 10.469], [10.905, 8.941, 4.413], [8.205, 9.339, 2.496], [1.763, 9.03, 8.242], [10.679, 5.755, 10.697], [6.521, 5.024, 1.59], [6.672, 2.539, 8.954], [0.744, 1.159, 1.051], [5.726, 4.912, 4.461], [3.621, 4.469, 2.055], [3.59, 1.6, 2.196], [0.544, 3.26, 9.678], [10.627, 5.95, 4.938], [8.477, 0.411, 8.741], [7.305, 7.28, 1.547], [5.485, 7.89, 3.807], [0.804, 3.294, 6.319], [9.341, 3.129, 7.74], [3.673, 7.678, 8.521], [10.936, 10.129, 7.381], [2.569, 5.625, 10.36], [1.429, 10.151, 2.203], [3.257, 3.475, 4.675]]}}, "structure_relaxed_by_dft": {"cubic_cell_side_angstrom": 11.074, "positions_angstrom": {"La": [[1.225, 6.432, 2.302], [2.861, 6.626, 5.289], [7.012, 8.497, 6.786], [4.119, 3.918, 7.879], [4.561, 10.852, 8.966], [10.644, 8.731, 10.808], [7.288, 5.917, 9.427], [2.312, 0.595, 5.504], [9.555, 4.017, 1.936], [4.149, 7.996, 0.559], [5.608, 0.038, 3.907], [7.143, 1.34, 0.829], [9.872, 0.726, 4.052], [10.915, 6.383, 7.806]], "N": [[1.546, 10.509, 7.39], [2.978, 9.007, 9.481], [2.22, 0.57, 1.813], [2.368, 7.601, 7.37], [9.198, 6.483, 5.748], [8.72, 4.696, 7.758], [7.205, 4.355, 5.165], [10.483, 4.097, 10.609], [8.284, 8.552, 0.832], [0.573, 4.964, 5.947], [4.394, 4.519, 5.417], [3.434, 2.938, 1.128], [2.48, 2.975, 6.186], [0.536, 7.387, 4.638], [5.838, 2.345, 7.523], [7.034, 1.285, 5.214], [9.546, 9.177, 3.444], [0.015, 3.09, 7.986], [8.464, 10.7, 10.237], [0.025, 8.806, 8.474], [5.318, 4.595, 2.725], [6.731, 8.381, 2.735], [6.184, 6.424, 0.604], [1.002, 10.112, 3.843], [3.889, 6.256, 9.424], [2.191, 4.005, 9.762], [2.589, 4.538, 3.424], [1.086, 6.474, 10.288], [1.129, 1.895, 10.652], [8.376, 2.149, 8.826], [3.145, 5.668, 0.931], [3.734, 1.961, 3.855]], "O": [[4.862, 0.131, 6.392], [5.471, 9.028, 4.971], [10.74, 1.914, 2.009], [7.763, 10.907, 2.537], [7.165, 11.011, 7.696], [9.592, 6.61, 9.817], [5.896, 9.596, 10.782], [10.321, 6.299, 1.135], [0.313, 1.975, 5.364], [8.502, 2.588, 3.542], [4.033, 7.775, 3.106], [3.632, 1.801, 9.55], [10.388, 9.708, 5.862], [7.602, 8.35, 9.154], [5.036, 8.345, 7.899], [9.807, 0.126, 7.844], [6.184, 1.326, 9.959], [9.052, 2.631, 6.164], [7.296, 3.747, 0.94], [4.972, 0.762, 1.793], [6.102, 3.957, 9.486], [7.804, 5.872, 2.345], [1.793, 8.726, 1.499], [0.136, 10.652, 1.128], [10.556, 5.188, 3.525], [5.845, 6.555, 4.6], [6.813, 6.273, 7.107]], "Si": [[6.232, 1.0, 6.67], [8.03, 5.408, 6.363], [7.847, 2.781, 5.037], [2.754, 2.597, 10.631], [7.487, 9.325, 10.46], [10.912, 8.935, 4.42], [8.22, 9.332, 2.49], [1.767, 9.017, 8.232], [10.675, 5.75, 10.708], [6.517, 5.014, 1.585], [6.664, 2.543, 8.959], [0.735, 1.164, 1.048], [5.716, 4.911, 4.454], [3.622, 4.456, 2.045], [3.58, 1.583, 2.184], [0.535, 3.257, 9.673], [10.614, 5.961, 4.941], [8.475, 0.418, 8.744], [7.317, 7.269, 1.545], [5.494, 7.912, 3.799], [0.796, 3.291, 6.316], [9.33, 3.142, 7.738], [3.684, 7.664, 8.518], [10.936, 10.13, 7.38], [2.575, 5.613, 10.355], [1.412, 10.147, 2.207], [3.244, 3.462, 4.664]]}}, "run_times": ["melt and quench on the learned potential PET-MAD-S 1.6 (with VASP's single points, to correct its pressure), 6 runs (100 to 105 atoms): 3,263 to 3,988 s each on 4 vCPUs (Intel Xeon).", "r²SCAN+rVV10 relaxation in VASP, 6 runs (100 to 105 atoms): 501 to 18,382 s each on 16 vCPUs (AMD EPYC, Intel Xeon).", "r²SCAN response to a field in VASP, 3 runs (100 to 105 atoms): 1,662 to 3,136 s each on 16 vCPUs (AMD EPYC, Intel Xeon).", "r²SCAN+rVV10 force constants in VASP, 3 runs (100 to 105 atoms): 561 to 1,096 s each on 16 vCPUs (AMD EPYC).", "r²SCAN+rVV10 elastic constants in VASP, 6 runs (100 to 105 atoms): 930 to 5,457 s each on 16 vCPUs (AMD EPYC, Intel Xeon).", "HSE06 levels in VASP, 4 runs (100 to 105 atoms): 200 to 1,364 s each on 16 vCPUs (AMD EPYC).", "r²SCAN response to a field in VASP, with no result: 292 s on 16 vCPUs (Intel Xeon).", "r²SCAN+U levels in VASP, 4 runs (100 to 105 atoms): 169 to 254 s each on 4 vCPUs (AMD EPYC).", "r²SCAN+U optical spectrum in VASP, 4 runs (100 to 105 atoms): 673 to 1,274 s each on 16 vCPUs (AMD EPYC, Intel Xeon)."]}